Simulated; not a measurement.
{"material": "amorphous Sn₀.₇Nb₀.₃O₂.₁₅ on InP", "family": "amorphous insulators on silicon, germanium and other cubic channels", "design": {"channel": "InP", "host": "Sn", "guest": "Nb", "share": 0.3, "nitrogen": 0}, "what": "one cell of amorphous Sn₀.₇Nb₀.₃O₂.₁₅", "formula": "Nb10Sn23O71", "method": "Quenched from the melt with the learned potential PET-MAD, which also gave the vibrations, and relaxed with its cell in r²SCAN (our DFT code). The gap with vibrations is from one snapshot, so its difference from the gap at rest is noisy. A gap is at Γ. It passes over one filled level for every 20 anions, and up to as many empty ones that are spread over fewer than ten atoms. The optical permittivity is from r²SCAN in VASP.", "check_against_measurements": {"summary": "This method failed its check, against internal photoemission from one group on 12 channels and photoemission from seven groups on silicon. Between channels, a change in the insulator's conduction edge over the channel's valence edge was 0.68 eV off (root mean square), where 0.5 was allowed and predicting no change gives 0.70. A change of insulator was 0.69 eV off for electrons, against 0.64, and 0.87 for holes, against 0.92. Without silica, both were about twice as far off as predicting no change. Against internal photoemission, the conduction edges of insulators other than silica lay 0.5 eV too low on silicon, on average, and 0.5 eV too high on germanium. Barriers for holes were 0.7 eV too high on average, and Al₂O₃'s and HfO₂'s on silicon 0.9 to 2.3 eV too high. Nine of the alloy channels weren't compared, SiGe among them. The channel's gap, which the barrier for electrons subtracts, is unchecked, as are the density, the permittivity and the bonds.", "properties": {}}, "caveats": ["By our own rule, a cell is partly crystallised if its cations' strongest Bragg peak is over half a perfect crystal's. Glassy ones have 0.15 to 0.4 of it, and some lie between.", "The hybrid's gaps of these glasses can miss those of real films by about 2 eV either way. Silica's is 9.9 eV against a measured 8.9 (Afanas'ev and Stesmans, 2000)."], "quench_ps": 15.0, "partly_crystallised": false, "density_g_cm3": 4.924, "optical_permittivity_zz": 3.635, "gap_ev": {"r2scan": 2.523, "hse06": 3.594, "dielectric_dependent_pbe0": 4.572, "dielectric_dependent_pbe0_with_vibrations": 4.255}, "cations": {"Nb": {"anions_around": 4.9, "median_bond_angstrom": 1.888}, "Sn": {"anions_around": 5.217, "median_bond_angstrom": 2.022}}, "largest_force_left_ev_angstrom": 0.066, "structure_from_learned_potential": {"lattice_angstrom": [[11.732, 0.0, 0.0], [0.0, 11.732, 0.0], [0.0, 0.0, 11.732]], "sites_fractional": [["O", 0.4131, 0.506, 0.7271], ["O", 0.0039, 0.1972, 0.4034], ["Sn", 0.4654, 0.9044, 0.6184], ["O", 0.5047, 0.8791, 0.1276], ["Nb", 0.9402, 0.6709, 0.4211], ["O", 0.8357, 0.797, 0.8293], ["O", 0.2955, 0.9677, 0.1593], ["O", 0.7168, 0.5925, 0.1727], ["O", 0.8204, 0.5752, 0.4452], ["O", 0.6431, 0.7091, 0.9923], ["O", 0.7781, 0.9621, 0.6139], ["O", 0.3224, 0.7978, 0.2806], ["Sn", 0.1093, 0.272, 0.5073], ["O", 0.8585, 0.3835, 0.1818], ["O", 0.1458, 0.8967, 0.4052], ["Sn", 0.3923, 0.6455, 0.3012], ["Sn", 0.1971, 0.7885, 0.534], ["O", 0.7122, 0.8585, 0.2], ["Sn", 0.8169, 0.0529, 0.9469], ["O", 0.4269, 0.2459, 0.7151], ["Sn", 0.8838, 0.8584, 0.1856], ["O", 0.5542, 0.6891, 0.3115], ["Nb", 0.3376, 0.8297, 0.0981], ["Nb", 0.5159, 0.6085, 0.667], ["O", 0.1563, 0.0601, 0.7831], ["Sn", 0.5968, 0.7259, 0.1505], ["O", 0.4359, 0.1083, 0.9499], ["O", 0.5845, 0.5633, 0.5311], ["O", 0.4225, 0.6777, 0.1247], ["O", 0.2352, 0.5765, 0.2479], ["O", 0.0332, 0.6434, 0.8906], ["O", 0.6972, 0.4196, 0.009], ["O", 0.078, 0.8772, 0.9024], ["Nb", 0.2355, 0.2307, 0.2377], ["O", 0.0623, 0.5199, 0.0873], ["O", 0.5543, 0.0595, 0.6463], ["Sn", 0.222, 0.9111, 0.816], ["Nb", 0.7253, 0.9073, 0.4755], ["O", 0.3316, 0.9056, 0.5121], ["O", 0.5458, 0.8793, 0.7756], ["O", 0.9867, 0.7492, 0.2773], ["Nb", 0.9634, 0.7772, 0.9265], ["Nb", 0.7099, 0.44, 0.1657], ["O", 0.6984, 0.0177, 0.3673], ["Sn", 0.2035, 0.5043, 0.4056], ["O", 0.0378, 0.7086, 0.5359], ["O", 0.8923, 0.0681, 0.7982], ["Sn", 0.6696, 0.7959, 0.8572], ["O", 0.1971, 0.7962, 0.6983], ["O", 0.3673, 0.9979, 0.7398], ["O", 0.5901, 0.843, 0.5163], ["O", 0.6208, 0.3917, 0.7033], ["Sn", 0.5004, 0.3533, 0.3421], ["Sn", 0.9587, 0.2919, 0.0814], ["O", 0.1842, 0.7418, 0.1059], ["O", 0.4292, 0.7348, 0.6396], ["O", 0.6725, 0.9714, 0.9193], ["O", 0.8877, 0.9229, 0.0246], ["O", 0.6426, 0.1842, 0.8188], ["Sn", 0.5866, 0.9924, 0.2318], ["O", 0.0458, 0.5649, 0.343], ["O", 0.2313, 0.1673, 0.5502], ["O", 0.5828, 0.315, 0.4932], ["Sn", 0.5889, 0.2288, 0.6423], ["Sn", 0.5333, 0.0451, 0.8313], ["O", 0.3216, 0.8527, 0.9412], ["O", 0.3862, 0.2363, 0.3125], ["O", 0.835, 0.186, 0.0402], ["O", 0.1859, 0.3428, 0.3431], ["O", 0.2012, 0.0918, 0.3216], ["Sn", 0.3563, 0.3837, 0.8265], ["O", 0.7628, 0.1912, 0.6078], ["Nb", 0.8802, 0.0915, 0.6427], ["Nb", 0.9261, 0.3687, 0.7162], ["O", 0.6634, 0.4242, 0.3334], ["Sn", 0.7065, 0.4549, 0.4979], ["O", 0.9831, 0.0162, 0.546], ["Sn", 0.4782, 0.2275, 0.0662], ["O", 0.4678, 0.0091, 0.348], ["O", 0.4907, 0.3473, 0.9325], ["O", 0.5467, 0.3583, 0.1712], ["Sn", 0.31, 0.9551, 0.3412], ["O", 0.8209, 0.3446, 0.8275], ["O", 0.3163, 0.2589, 0.1017], ["Sn", 0.1018, 0.4883, 0.9144], ["O", 0.2662, 0.4918, 0.9218], ["O", 0.0318, 0.4737, 0.7532], ["O", 0.5981, 0.1317, 0.1404], ["O", 0.0923, 0.2332, 0.1605], ["O", 0.9423, 0.9963, 0.2578], ["O", 0.3932, 0.4837, 0.3734], ["O", 0.9954, 0.2357, 0.6467], ["Nb", 0.0921, 0.6407, 0.1816], ["O", 0.9441, 0.7268, 0.0825], ["O", 0.1365, 0.4325, 0.5431], ["Sn", 0.2743, 0.1554, 0.7122], ["O", 0.2204, 0.2962, 0.7892], ["O", 0.2735, 0.6532, 0.4611], ["O", 0.8358, 0.8067, 0.4199], ["Sn", 0.654, 0.3519, 0.8637], ["O", 0.6327, 0.6563, 0.7603], ["O", 0.8394, 0.4188, 0.5951], ["Sn", 0.0411, 0.0334, 0.3853], ["O", 0.0182, 0.3433, 0.9365]]}, "structure_after_r2scan": {"lattice_angstrom": [[11.43, 0.177, -0.179], [0.177, 11.845, 0.027], [-0.179, 0.027, 11.949]], "sites_fractional": [["O", 0.3999, 0.5043, 0.7186], ["O", 0.9956, 0.1991, 0.4019], ["Sn", 0.4655, 0.9049, 0.621], ["O", 0.5016, 0.8776, 0.1309], ["Nb", 0.9423, 0.6734, 0.4161], ["O", 0.8289, 0.7939, 0.8251], ["O", 0.2854, 0.9678, 0.1619], ["O", 0.7158, 0.5848, 0.1737], ["O", 0.823, 0.5752, 0.4319], ["O", 0.6565, 0.7136, 0.0031], ["O", 0.7828, 0.9769, 0.6115], ["O", 0.3251, 0.7966, 0.2788], ["Sn", 0.1069, 0.2768, 0.498], ["O", 0.8648, 0.3772, 0.1849], ["O", 0.1423, 0.8914, 0.4031], ["Sn", 0.3949, 0.6433, 0.2976], ["Sn", 0.2046, 0.7839, 0.5315], ["O", 0.7149, 0.8562, 0.2056], ["Sn", 0.7998, 0.0628, 0.9386], ["O", 0.4269, 0.2441, 0.7175], ["Sn", 0.8855, 0.8688, 0.1749], ["O", 0.5603, 0.6838, 0.3129], ["Nb", 0.3311, 0.8327, 0.0975], ["Nb", 0.5068, 0.6067, 0.6713], ["O", 0.1464, 0.0649, 0.774], ["Sn", 0.5987, 0.7248, 0.1546], ["O", 0.4274, 0.1127, 0.9402], ["O", 0.5849, 0.5667, 0.5418], ["O", 0.4234, 0.6792, 0.1244], ["O", 0.2379, 0.5768, 0.2432], ["O", 0.0338, 0.6474, 0.8895], ["O", 0.7024, 0.4203, 0.0082], ["O", 0.0747, 0.8807, 0.8931], ["Nb", 0.238, 0.2226, 0.2418], ["O", 0.0601, 0.5288, 0.0843], ["O", 0.5582, 0.0658, 0.6568], ["Sn", 0.2178, 0.9164, 0.8105], ["Nb", 0.7288, 0.9139, 0.4804], ["O", 0.3331, 0.9056, 0.5096], ["O", 0.5426, 0.8788, 0.774], ["O", 0.9752, 0.75, 0.2731], ["Nb", 0.9619, 0.7824, 0.9224], ["Nb", 0.7118, 0.4346, 0.1632], ["O", 0.7004, 0.0184, 0.3677], ["Sn", 0.2086, 0.503, 0.3969], ["O", 0.0496, 0.6979, 0.5285], ["O", 0.8943, 0.0649, 0.8009], ["Sn", 0.6627, 0.7909, 0.8638], ["O", 0.1906, 0.8081, 0.6905], ["O", 0.3634, 0.0009, 0.7359], ["O", 0.5935, 0.8494, 0.5235], ["O", 0.6124, 0.3793, 0.7195], ["Sn", 0.5049, 0.3466, 0.3354], ["Sn", 0.9605, 0.2866, 0.0806], ["O", 0.1821, 0.7468, 0.1073], ["O", 0.4221, 0.7372, 0.6396], ["O", 0.6638, 0.9609, 0.9239], ["O", 0.8834, 0.9325, 0.0182], ["O", 0.6616, 0.1684, 0.8601], ["Sn", 0.587, 0.9885, 0.2322], ["O", 0.0484, 0.5684, 0.3329], ["O", 0.2344, 0.1749, 0.5501], ["O", 0.5845, 0.321, 0.4927], ["Sn", 0.5857, 0.2336, 0.6366], ["Sn", 0.5309, 0.0448, 0.831], ["O", 0.318, 0.8614, 0.9419], ["O", 0.3936, 0.2283, 0.3194], ["O", 0.8345, 0.1876, 0.0372], ["O", 0.186, 0.3415, 0.337], ["O", 0.202, 0.0903, 0.3324], ["Sn", 0.3573, 0.3831, 0.8225], ["O", 0.7651, 0.1993, 0.6252], ["Nb", 0.8912, 0.0965, 0.6498], ["Nb", 0.9234, 0.3703, 0.7128], ["O", 0.6648, 0.4208, 0.3297], ["Sn", 0.7059, 0.4662, 0.4853], ["O", 0.9914, 0.0217, 0.5486], ["Sn", 0.478, 0.2222, 0.0602], ["O", 0.4681, 0.0026, 0.3452], ["O", 0.4927, 0.3413, 0.9332], ["O", 0.5522, 0.347, 0.1682], ["Sn", 0.308, 0.949, 0.3405], ["O", 0.8312, 0.3386, 0.8294], ["O", 0.3169, 0.2505, 0.1093], ["Sn", 0.0998, 0.4907, 0.9182], ["O", 0.2691, 0.4886, 0.9206], ["O", 0.0286, 0.4716, 0.7584], ["O", 0.5985, 0.1193, 0.1333], ["O", 0.0908, 0.2178, 0.1661], ["O", 0.9413, 0.9986, 0.2578], ["O", 0.3991, 0.4794, 0.3665], ["O", 0.9989, 0.2423, 0.6407], ["Nb", 0.0872, 0.6458, 0.1782], ["O", 0.9471, 0.7365, 0.0773], ["O", 0.1374, 0.435, 0.5308], ["Sn", 0.2676, 0.1591, 0.7116], ["O", 0.2173, 0.298, 0.7892], ["O", 0.2816, 0.6494, 0.4555], ["O", 0.8425, 0.8098, 0.436], ["Sn", 0.6627, 0.3385, 0.8725], ["O", 0.6166, 0.6493, 0.7768], ["O", 0.8283, 0.4307, 0.5994], ["Sn", 0.0387, 0.035, 0.3885], ["O", 0.0322, 0.3431, 0.9493]]}, "run_times": ["r²SCAN and HSE06 on the channel's crystal in our DFT code (8 atoms): 28 s on 16 vCPUs (AMD EPYC).", "melt, quench and vibrations of the glass with PET-MAD, 6 runs (104 atoms): 2,108 to 2,240 s each on 4 vCPUs (AMD EPYC).", "r²SCAN relaxation of the glass in our DFT code, 6 runs (104 atoms): 143 to 1,644 s each on 16 vCPUs (AMD EPYC, Intel Xeon).", "levels of the glass in our DFT code, once with HSE06 and twice with dielectric-dependent PBE0, 6 runs (104 atoms): 312 to 938 s each on 16 vCPUs (AMD EPYC, Intel Xeon).", "melt and quench of the insulator on the channel with PET-MAD, 10 runs (248 atoms): 744 to 1,378 s each on 16 vCPUs (AMD EPYC, Intel Xeon).", "r²SCAN relaxation of the stack in our DFT code, 10 runs (248 atoms): 224 to 443 s each on 16 vCPUs (AMD EPYC, Intel Xeon)."]}